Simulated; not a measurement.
{"film": "amorphous WO₃", "guest": "Pb", "method": "Plane-wave PAW DFT in our DFT code, at Γ, in fixed periodic cells with one added atom of the guest. Many starts were proposed by a learned potential, and r²SCAN found every structure here, with a cutoff of 330 eV, coarse grids and a held total spin. Energies are single points at those structures, with a free spin and the program's search for lower electronic states, in r²SCAN, r²SCAN+rVV10 and PBEsol at 570 eV, and in HSE06 and DD-PBE0 at 510 eV. (The cutoffs are smooth, and the program's warnings quote their upper ends, 10% higher.) Another method may prefer another site, spin or path than r²SCAN's. DD-PBE0 is PBE0 with 1/ε∞ of exact exchange, here 0.29. A full shell with a wide gap was tested for a magnetic state only in r²SCAN. There is no spin–orbit coupling, and no thermal or zero-point term. A cell's highest filled and lowest empty Kohn–Sham levels are given where they lie at the guest, shifted for its images, which can put them outside the gap.", "cells": "The film is modelled by 6 periodic cells, with no surface, which were chosen from 7 for a low energy and a wide gap. First the learned potential PET-MAD-S 1.6 quenched them from the melt at a median rate of about 70 K/ps, with springs to keep hot anions from pairing. r²SCAN, in an earlier build of our DFT code, then aged each by keeping whichever of over 100 local disturbances lowered it, and r²SCAN+rVV10 relaxed it to zero stress. The cells that are wide enough to use are open ones, with large voids and many terminal O. This record uses 2 of them.", "check_against_measurements": "We found no measured energy of solution or charge level to check these against. Ten ions' bonds in silica, two silicate glasses and As₂Se₃ were a mean of 3.7% from those in X-ray absorption, and mostly too long, which missed our mark of 3%. The measured ions have compensating charges nearby, which these lack, and six are in a glass of another composition.", "known_errors": "Cells scatter by a median 0.14 eV, and in 10 trials another seed's first search moved the stablest energy by a mean of 0.15 eV (each about 6% of a typical one), and at worst by 0.65 eV. In cells four times as large, 9 energies at charge +1 moved by a mean of 0.02 eV (about 1%), 16 at +2 by 0.10 eV (2%), and 10 at higher charges by 0.25 eV (5%), and at worst by 0.53 eV. About a tenth of charged sites have a potential that is centred away from the guest, and can be further off. VASP's r²SCAN, at the same structures, differed from 21 energies of solution by a mean of 0.04 eV (1.5%). A search twice as hard found a site over 0.1 eV lower for 16 of 81 charges, and ended that much higher for 3. Real films have rarer and deeper sites, and other defects, than a few small cells do, and their density may differ.", "film_alone": {"atoms_in_a_cell": {"O": 81, "W": 27}, "density_g_per_cm3": 5.0, "gap_at_Γ_eV": {"r²SCAN": 2.71, "r²SCAN+rVV10": 2.71, "PBEsol": 2.35, "HSE06": 3.7, "DD-PBE0": 4.81}}, "definitions": "An energy of solution is that of moving one atom from its own crystal (fcc Pb, relaxed in each semilocal method on a dense mesh), or from the vacuum, to the lowest site found in a cell. Any electrons go to or from the middle of that method's gap. A real contact sets another Fermi level, and each eV higher adds the charge × 1 eV, so a negative energy needn't mean that the metal dissolves. A charge is the whole cell's, and needn't be the guest's oxidation state. Its images are corrected by Kumagai and Oba's scheme. Charges from 0 to +4 were tried. A learned potential relaxed over 100 starts in a cell, in its voids and its bonds, and at each charge r²SCAN relaxed the lowest few and some others. In cell 1 r²SCAN also started from low sites found there for Mn, Ag and Pd. In cell 2 r²SCAN also started from low sites found there for Au, Mn and Pd. The guest replaces no atom, so a slow reaction with the film could end lower. A charge has values only if r²SCAN leaves no loose electron, hole or spin in the film in at least half of the cells, though the film's own bonds may take up or give a pair of electrons. A level under 0 or over the gap lies in a band. Two of the film's atoms count as bonded up to 0.33 Å over their covalent radii's sum, unless both are Si, Ge, B or P and they share two or more N, O or C neighbours. A bond is listed as broken or made only if their distance also changes by over 0.5 Å, and a metal's contacts with metals, Si or Ge aren't listed.", "stablest_charge_at_mid-gap": {"r²SCAN": "+2", "r²SCAN+rVV10": "+2", "PBEsol": "+2", "HSE06": "+2", "DD-PBE0": "+2"}, "its_mean_energy_of_solution_eV": {"from_its_crystal": {"r²SCAN": -4.33, "r²SCAN+rVV10": -4.23, "PBEsol": -3.81}, "from_the_free_atom": {"r²SCAN": -7.15, "r²SCAN+rVV10": -7.33, "PBEsol": -7.15, "HSE06": -7.51, "DD-PBE0": -7.63}}, "references'_moments_μB": {"the_free_atom": 2.0}, "methods_agree_on": {"the_sign_from_its_crystal": true, "the_sign_from_the_free_atom": true}, "by_charge": {"+2": {"mean_from_its_crystal_eV": {"r²SCAN": -4.33, "r²SCAN+rVV10": -4.23, "PBEsol": -3.81}, "mean_from_the_free_atom_eV": {"r²SCAN": -7.15, "r²SCAN+rVV10": -7.33, "PBEsol": -7.15, "HSE06": -7.51, "DD-PBE0": -7.63}, "r²SCAN_lowest_sites": {"cell 1": {"from_its_crystal_eV": -4.06, "charge_correction_in_that_eV": 0.39, "film's_bonds_changed": "none", "neighbours_Å": "O 2.32, O 2.39, O 2.39, O 2.59", "guest's_Bader_charge_e": 1.59, "cell's_moment_μB": 0, "atoms_within_3.6_Å_of_the_guest_xyz": "O -0.16 1.66 1.61; O -1.47 1.41 -1.24; O -1.79 -0.75 1.39; O 0.07 -2.42 -0.90"}, "cell 2": {"from_its_crystal_eV": -4.61, "charge_correction_in_that_eV": 0.62, "film's_bonds_changed": {"broken": {"W–O": 9}, "made": {"W–O": 8}}, "neighbours_Å": "O 2.33, O 2.34, O 2.42, O 2.46", "guest's_Bader_charge_e": 1.59, "cell's_moment_μB": 0, "atoms_within_3.6_Å_of_the_guest_xyz": "O -1.00 -2.06 0.45; O -0.88 0.23 2.16; O 0.76 2.06 1.04; O -2.30 0.39 -0.78; O 3.30 0.23 0.47; O -1.52 3.02 -0.93"}}}}, "charges_with_no_value": {"0": "In r²SCAN an electron lies in the film, away from the guest, in most or all of the cells.", "+1": "In r²SCAN an electron lies in the film, away from the guest, in most or all of the cells.", "+3": "In r²SCAN a hole lies in the film, or in a new bond between its anions, in most or all of the cells.", "+4": "In r²SCAN a hole lies in the film, or in a new bond between its anions, in most or all of the cells."}, "notes_on_the_results": {"doubts": ["At charge +2 in cell 2, a site that was lower only by the film's own settling was passed over."]}, "run_times": ["the guest's starting places, by geometry alone, 2 runs: 7 s each on 4 vCPUs (AMD EPYC 9755).", "relaxations with a learned potential, and not DFT, 20 runs (109 atoms): 3 to 20 s each on one shared H100.", "relaxations at each charge, in r²SCAN at the searches' cutoff, in our DFT code, 2 runs (109 atoms): 104 to 114 s each on one H100.", "relaxations at each charge, in r²SCAN at the searches' cutoff, in our DFT code, 4 runs (109 atoms): 1 to 827 s each on 4 vCPUs (AMD EPYC 9755).", "single points in r²SCAN, then r²SCAN+rVV10, then PBEsol, with the search for lower states, in our DFT code, 4 runs (108 to 109 atoms): 149 to 278 s each on 8 vCPUs (AMD EPYC, AMD EPYC 9755).", "single points in HSE06, then DD-PBE0, with the search for lower states, in our DFT code, 2 runs (108 atoms): 16 to 29 s each on one H200.", "relaxations of the film with the guest taken out, in r²SCAN at the searches' cutoff, in our DFT code, 4 runs (108 atoms): 175 to 434 s each on 4 vCPUs (AMD EPYC 9755).", "single points in HSE06, then DD-PBE0, with the search for lower states, in our DFT code, 2 runs (109 atoms): 18 to 26 s each on one H100.", "single points in r²SCAN, with the search for lower states, in our DFT code, 2 runs (108 atoms): 106 to 133 s each on 8 vCPUs (AMD EPYC 9755).", "the free atom in r²SCAN, in our DFT code (1 atoms): 520 s on 8 vCPUs (AMD EPYC).", "the free atom in r²SCAN+rVV10, in our DFT code (1 atoms): 533 s on 8 vCPUs (AMD EPYC).", "the free atom in PBEsol, in our DFT code (1 atoms): 472 s on 8 vCPUs (AMD EPYC).", "the free atom in HSE06, in our DFT code (1 atoms): 110 s on 8 vCPUs (AMD EPYC).", "the free atom in DD-PBE0, in our DFT code (1 atoms): 108 s on 8 vCPUs (AMD EPYC 9755).", "the guest's own crystal, relaxed in r²SCAN, in our DFT code (1 atoms): 16 s on 8 vCPUs (AMD EPYC).", "the guest's own crystal, relaxed in r²SCAN+rVV10, in our DFT code (1 atoms): 16 s on 8 vCPUs (AMD EPYC).", "the guest's own crystal, relaxed in PBEsol, in our DFT code (1 atoms): 12 s on 8 vCPUs (AMD EPYC)."]}